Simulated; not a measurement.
{"formula": "Sr2Ir4SbAs3", "space_group": "P-4m2", "property": "Mössbauer parameters", "of": {"nucleus": "121Sb"}, "method": {"name": "r²SCAN", "program": "dft", "known_error": "In our tests its isomer shifts missed 16 measured ones by 0.5 mm/s on average, and its quadrupole couplings missed 83 measured ones of various elements, three of them Sb's, by 10% in the median."}, "notes": ["The parameters are for atoms at rest. Velocities are for the γ ray of 37.13 keV. The coupling is eQVzz, for the ground level's tabulated quadrupole moment Q of −543 mb (Stone, IAEA, INDC(NDS)-0833, 2021).", "The isomer shift is against InSb, from the density at the nucleus by a straight line that is fitted to the measured shifts of 16 sites. In our tests that line put InSb itself at +0.47 mm/s, and not at zero. How well it ranks similar crystals hasn't been tested.", "Spin–orbit coupling is left out, which can move the gradients at and beside Ir and Sb. In our tests it moved some heavy elements' by next to nothing, and Bi's in Bi₂Se₃ by over half."], "values": {"sites": {"Sb": {"isomer_shift_mm_per_s": 1.72, "quadrupole_coupling_mm_per_s": 7.26, "Vzz_1e21_V_per_m2": -16.6, "asymmetry": 0, "Vzz_axis": "along c"}}}, "structure": {"cell": {"a": 4.341, "c": 10.362}, "sites": [["Sr", "2g", 0, 0.5, 0.2471], ["Ir", "1a", 0, 0, 0], ["Ir", "1b", 0.5, 0.5, 0], ["Ir", "2g", 0, 0.5, 0.6314], ["Sb", "1c", 0.5, 0.5, 0.5], ["As", "1d", 0, 0, 0.5], ["As", "2g", 0, 0.5, 0.8683]], "relaxed_in": "r²SCAN", "starting_structure": "a calculated one from the Alexandria database"}, "ground_state": {"method": "r²SCAN", "program": "dft", "energy_above_hull_meV_per_atom": 108, "magnetic_order": "none"}, "notes_on_the_results": {"notes": ["By Löwdin's projections, Sb's valence shell holds 1.47 s and 3.22 p electrons, of which the p orbital along the axis of Vzz holds 1.21 electrons, and the two across it 1.00 each on average. These counts move charge from anions to cations, so they compare only between sites with like neighbours, and to about 0.03 electron. In our tests such counts followed large changes of a gradient, but not always those of about 10%. In a few test crystals an s electron was worth about −19 mm/s of shift, and a p electron +1."]}, "run_times": {"this_property": ["r²SCAN single point with electric field gradients (10 atoms, 2,000 k-points): 31 s on 16 vCPUs (AMD EPYC).", "r²SCAN single point with electric field gradients (10 atoms, 968 k-points): 31 s on 4 vCPUs (AMD EPYC).", "r²SCAN single point (10 atoms, 432 k-points): 30 s on 4 vCPUs (AMD EPYC).", "Together these used 12 vCPU-minutes."]}}